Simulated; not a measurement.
{"formula": "HfC", "space_group": "Fm-3m", "property": "the bulk modulus, at the volume where the RPA's energy is least", "method": {"name": "the RPA on the bulk modulus, starting from the crystal as relaxed in r²SCAN", "program": "VASP 6.6.1; our DFT code", "by_quantity": ["bulk modulus: RPA"], "in_general": "Exact exchange plus correlation in the random-phase approximation (RPA), on r²SCAN's orbitals, at five volumes, without vibrations. The ground state's own method gives the curve's shape. Against measurements listed by Goldzak et al. (2022) and Levämäki et al. (2014), it missed on average by 2% for seven simple insulators, 4% for ten nonmagnetic transition metals and 7% for five soft metals. r²SCAN missed by 3, 8 and 6%. VASP gives the exchange and correlation energies, or our DFT code for a soft metal, and in a check the other repeats them. Our own scripts choose the cells, combine and extrapolate the runs, and fit the curve.", "caveats": ["VASP freezes the 4f shell of Hf, which can tilt the RPA's energy with the volume. In our tests at two volumes 15% apart, VASP favoured the smaller more than a second program, our DFT code, did, by 25 meV per atom in HfO₂, 11 in KTaO₃ and 15 in WO₃.", "The error allows for that.", "The error is judged from the energies' scatter and their changes with the settings, and from the error of the volume, on which a modulus depends steeply. It leaves out the RPA's own error."]}, "notes": ["VASP calculated the energy by the RPA, with exact exchange, on r²SCAN's orbitals, at 10.23, 11.30, 12.49, 13.81 and 15.26 Å³ per atom.", "VASP freezes the 4f shell of Hf, which can tilt the RPA's energy with the volume. In our tests at two volumes 15% apart, VASP favoured the smaller more than a second program, our DFT code, did, by 25 meV per atom in HfO₂, 11 in KTaO₃ and 15 in WO₃. The error allows for that.", "The error is judged from the energies' scatter and their changes with the settings, and from the error of the volume, on which a modulus depends steeply. It leaves out the RPA's own error. The calculations went as far as 216 k-points."], "structure": {"cell": {"a": 4.641}, "sites": [["Hf", "4a", 0, 0, 0], ["C", "4b", 0.5, 0.5, 0.5]], "relaxed_in": "r²SCAN", "starting_structure": "a calculated one from the Materials Project"}, "values": {"bulk_modulus_by_the_RPA_in_GPa": 244}, "notes_on_the_results": {"notes": ["Bulk modulus by the RPA: 244 ± 17 GPa, at zero pressure and without vibrations. That is at 12.41 Å³ per atom, where its energy is least.", "From the same cells r²SCAN gives 245 GPa, at its own 12.49 Å³ per atom. The two methods' own moduli differ by no more than the error, so this doesn't settle which is the larger.", "At those volumes the RPA's energy lies 400, 91, 0, 100 and 353 meV per atom above the lowest of them, and r²SCAN's figures are 433, 102, 0, 90 and 336.", "r²SCAN's curve is scaled and tilted to fit the RPA's energies, which scatter about it by 1.5 meV per atom. The symmetry is kept, so nothing here tests whether the crystal is stable."], "on_the_method": {"uncertainty_of_the_calculation": {"bulk modulus": "17 GPa"}}}, "run_times": {"this_calculation": ["Our DFT code, r²SCAN relaxation in a fixed cell, 5 runs (2 atoms, 20×20×20 k-mesh, 1 step): 5 to 9 s each on 4 vCPUs (Intel Xeon), summing to 35 s."]}}